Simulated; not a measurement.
{"formula": "K2LiAlH6", "space_group": "R-3m", "property": "point defect", "of": {"defect": "Al on Li's site"}, "method": {"name": "DD-RSH-CAM supercell at one k-point, with the atoms held where r²SCAN left them after a search in PBEsol, and corrected for its size", "program": "VASP 6.6.1, with our DFT code for the band gap and the permittivities, and pydefect 0.10.1 for the correction"}, "notes": ["Charges from +2 to 0 were calculated, in a supercell of 60 atoms whose images lie 9.6 Å apart. There, at one mean-value k-point, away from Γ, VASP relaxed eleven defect structures with PBEsol, and then, with r²SCAN, the best at each charge that the defect held. A relaxation stops, often at its first step in the second functional, once it is predicted to gain under 4 meV more in the first or 8 meV in the second, and that gain is counted. One that runs out of steps may have up to 50 meV left. The size correction (after Kumagai and Oba) uses a static permittivity of 7.5 to 8.3 by axis.", "Only the nearest neighbours are listed, so longer bonds may be left out.", "The remaining notes are on the crystal's structure and ground state.", "The gap in r²SCAN is typically 20 to 30% too narrow, by our tests."], "caution": "Some of these results are doubtful; see the notes after them.", "structure": {"cell": {"a": 5.564, "c": 27.142}, "sites": [["K", "6c", 0, 0, 0.127], ["K", "6c", 0, 0, 0.2863], ["Li", "6c", 0, 0, 0.4075], ["Al", "3a", 0, 0, 0], ["Al", "3b", 0, 0, 0.5], ["H", "18h", 0.1445, 0.8555, 0.4608], ["H", "18h", 0.1512, 0.8488, 0.0372]], "relaxed_in": "r²SCAN", "starting_structure": "a calculated one from the Materials Project"}, "values": {"host_band_gap_eV": 5.16, "stable_charges": [2, 0], "further_charges_may_be_stable": true, "transition_levels": [{"charges": "+2/0", "above_valence_band_eV": 3.59, "below_conduction_band_eV": 1.57}]}, "ground_state": {"method": "r²SCAN", "program": "our DFT code", "energy_above_hull_meV_per_atom": 0, "magnetic_order": "none"}, "notes_on_the_results": {"notes": ["VASP then ran DD-RSH-CAM on three of the defect's structures and on the perfect cell, with the atoms held. Those are the states that were stable in r²SCAN or might become so, and the hybrid hasn't tested any other charge. The valence-band top is the perfect cell's highest level, moved by r²SCAN's step from its k-point to the true top, and the gap of 5.2 eV is DD-RSH-CAM's by our DFT code. DD-RSH-CAM's share of exact exchange falls from 100% at short range to 32% at long range, which is the inverse of the crystal's electronic permittivity, and is half way between at 0.4 Å.", "As the Fermi level rises through the gap, the defect's charge goes from +2 to 0. (+2/0) lies 3.59 eV above the valence-band top and 1.57 eV below the conduction-band bottom. It takes more than one electron at once (negative U), and there the charge +1 lies 0.32 eV higher. No negative state was found to be stable in the gap.", "Counting from the valence-band top, the study from r²SCAN's energies, in HSE06's gap of 3.7 eV, has (+2/0) at 2.71 eV. That puts (+2/0) 0.98 eV below HSE06's conduction-band bottom.", "At a charge of +2, it has 6 H at 1.72 to 1.81 Å, where Li had 6 H at 2.01 Å. At a charge of 0, it has 3 H at 1.83 Å, where Li had 6 H at 2.01 Å (of which 3 H are now 2.31 Å away).", "No run was made at a negative charge, since the search stops where PBEsol shows no level of the defect's own for more electrons, so such a state isn't ruled out."], "on_the_method": {"known_error": "This sort of defect wasn't checked systematically, but donors' levels deeper than 0.1 eV were 0.4 eV from measured ones on average, and anion vacancies' 0.2 eV."}}, "run_times": {"this_property": ["Our DFT code, r²SCAN DFPT permittivity and Born charges with their ground state (20 atoms, 32 k-points, further k-points of its own for the field's response): 10 s on 16 vCPUs (AMD EPYC).", "Our DFT code, RPA@r²SCAN dielectric matrix at one q-point with its ground state (20 atoms, 4 k-points, 1,012 empty bands, 150 eV screening cutoff): 21 s on 16 vCPUs (Intel Xeon).", "Our DFT code, DD-RSH-CAM single point (20 atoms, 25 k-points): 23 s on 16 vCPUs (AMD EPYC).", "Our DFT code, DD-RSH-CAM's screened stand-in single point with band energies (20 atoms, 25 k-points, bands at 1 k-point): 17 s on 16 vCPUs (AMD EPYC).", "Our DFT code, r²SCAN single point (20 atoms, 32 k-points): 5 s on 4 vCPUs (AMD EPYC).", "Our DFT code, HSE06 single point with band energies (20 atoms, 25 k-points, bands at 1 k-point): 47 s on 16 vCPUs (AMD EPYC).", "Our DFT code, r²SCAN single point with band energies (20 atoms, 108 k-points, bands at 4 k-points): 7 s on 4 vCPUs (AMD EPYC).", "Our DFT code, r²SCAN DFPT Γ-point phonons, permittivity and Born charges with their ground state (20 atoms, 32 k-points, further k-points of its own for the field's response): 18 s on 16 vCPUs (AMD EPYC).", "pydefect, finite-size charge corrections, 10 runs: 2 to 3 s each on 4 vCPUs (AMD EPYC), summing to 26 s.", "Its runs, timed or not, include those on the perfect crystal, and the semilocal search for the defect's structures."]}}